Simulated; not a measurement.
{"material": "amorphous SiO₂/largely crystalline HfO₂ with an oxide layer of 75% Ge and 25% Ce", "family": "dipole layers between amorphous silica and largely crystalline hafnia", "design": {"dopant": "Ge", "codopant": "Ce", "share": 25}, "added_cations_1e14_per_cm2": {"Ce": 1.81, "Ge": 5.44}, "method": "Learned potentials made this structure. NEP89 quenched the two films, and PET-MAD relaxed them, and then, with every mass set to 25 u, melted the middle of the stack at 5000 K, held it at 3200 K for 4.5 ps, cooled it to 1400 K in 9 ps and then to 100 K, and relaxed it. r²SCAN at 500 eV (PAW, Γ point, dipole correction) then relaxed it for up to 12 steps, towards 0.12 eV/Å. Atoms tagged 0 stayed where the potentials put them, and those tagged 2 moved as one body. The undoped stacks' and crystalline oxides' values were calculated beforehand in the DFT code, with the same PAW files. A threshold shift is the vacuum step of a blank, which is the same stack with a layer of HfO₂, less this stack's.", "check_against_measurements": "This method missed its check: for six elements, differences between mean shifts were 0.32 V off, where 0.25 was allowed and predicting no change gives 0.44. That supports a large change's direction, and not its size. The other quantities are unchecked. No measured shift was compared for Ce. No measured shift was compared for Ge.", "limits": "There is no silicon channel, gate metal or fixed charge, and the layer was put at the interface by hand. The potentials have no explicit long-range electrostatics. PET-MAD's energies favour large dipoles more than r²SCAN's do, so it probably exaggerates differences between layers. The slab's free faces can set its gap. The melt's height is fixed by an assumed volume for each oxide, which the added thickness mostly repeats.", "note": "This is one small glass. Its step scatters from glass to glass by 0.6 to 1.2 V, depending on the layer, so only the mean of many is a prediction. A state's shares are as the DFT code divides it among the atoms, and another division would give other shares.", "zero_of_the_shifts": "The blank only adds HfO₂ to HfO₂, which should shift nothing, yet its vacuum step lies 0.26 ± 0.05 V from that of the stack with no layer, for an unknown cause. So the zero of these shifts is unsure by about that much, and those from the blank were mostly more negative than the measured ones.", "threshold_shift_of_all_cells_V": {"mean": -0.281, "standard_error": 0.07, "cells": 121, "mean_from_the_stack_with_no_layer": -0.006}, "r2SCAN": {"vacuum_step_hafnia_less_silica_eV": -0.309, "slab_gap_eV": 0.944, "highest_filled_state_shares": {"Si": 0.0, "O": 0.96, "Hf": 0.04, "Ge": 0.0, "Ce": 0.0}, "lowest_empty_state_shares": {"Si": 0.0, "O": 0.04, "Hf": 0.0, "Ge": 0.0, "Ce": 0.96}, "threshold_shift_V": -1.317, "largest_force_left_eV_per_angstrom": 0.109, "dopants": {"Ce": {"effective_coordination_number": 4.93, "oxygen_bond_angstrom": 2.208, "share_of_its_oxygens_on_Si": 0.3, "share_of_its_oxygens_on_Hf": 0.3}, "Ge": {"effective_coordination_number": 4.24, "oxygen_bond_angstrom": 1.776, "share_of_its_oxygens_on_Si": 0.24, "share_of_its_oxygens_on_Hf": 0.57}}, "Si_O_Si_bridges": 44, "oxygens_on_one_Si": 8, "O_O_bonds": 0}, "structure_from_the_learned_potentials": {"cell_angstrom": [10.5, 10.5, 29.0], "elements": "Si Si O O Si O O Si O Si Si Si O O O O Si Si O O O O Si O O O O O Si O Si O O O O O Si O Si O Si O O O O O O O O O Si O Si Si Si Si O Si O O O O O Si Si O O O O O O Si O O O O O O Hf O O O O O Hf O O Hf O Hf O O Hf O O O Hf Hf O Hf Hf O O Hf O O O O Hf Hf O Hf Hf Hf O O O O Hf O O O O O O O Hf O Hf Hf O O Hf O O O O Hf Hf Hf O Hf O O O O O Ge O O O O Ge O Ge O O O O O O Ce O Ge Ge Ce O Ge", "tags": "100111101110010111010010101001011010100111000111111010001110000100111010112212212112222221111121121222211212222121211112221111112122212121211122111111111111111111111111", "positions_angstrom": [[5.376, 3.934, 14.133], [10.06, 7.42, 6.216], [2.42, 7.739, 7.354], [3.669, 8.118, 9.68], [8.318, 2.25, 11.249], [0.666, 3.584, 9.29], [6.109, 5.476, 10.256], [6.4, 3.985, 6.762], [5.812, 10.237, 10.651], [2.565, 1.576, 11.745], [5.437, 0.755, 14.8], [7.18, 6.887, 5.91], [9.618, 8.591, 7.268], [4.15, 1.307, 11.769], [2.889, 2.609, 8.278], [0.588, 9.421, 9.509], [0.569, 3.613, 10.884], [7.338, 4.604, 9.606], [6.654, 5.325, 5.82], [0.283, 5.058, 11.537], [2.307, 5.9, 5.559], [6.117, 7.909, 5.179], [4.778, 5.085, 11.126], [0.992, 3.598, 6.752], [4.014, 4.196, 9.988], [8.722, 7.001, 5.35], [10.18, 7.261, 10.258], [6.251, 1.048, 8.326], [8.091, 9.01, 7.632], [4.971, 4.26, 12.558], [3.432, 8.661, 8.204], [1.964, 0.77, 10.511], [2.056, 1.269, 13.233], [0.709, 1.144, 8.2], [7.305, 3.237, 10.47], [4.889, 4.062, 7.332], [9.58, 6.121, 11.198], [2.571, 5.163, 8.033], [4.986, 8.916, 5.804], [1.784, 8.078, 11.521], [1.542, 0.117, 9.099], [9.898, 2.572, 11.22], [0.806, 8.001, 5.312], [0.138, 6.085, 6.977], [6.625, 2.439, 6.181], [5.791, 0.009, 13.382], [8.107, 0.905, 10.424], [6.526, 4.919, 14.662], [10.065, 0.624, 14.261], [8.641, 5.36, 10.14], [3.366, 7.896, 11.242], [2.778, 10.134, 8.197], [0.381, 8.57, 10.842], [1.266, 2.675, 8.087], [3.678, 4.028, 8.398], [6.469, 0.862, 6.701], [3.947, 6.416, 11.579], [4.969, 10.405, 12.003], [5.523, 2.337, 14.398], [7.447, 4.266, 7.962], [7.717, 10.283, 6.645], [4.834, 8.659, 7.41], [3.55, 8.438, 5.117], [6.921, 0.21, 9.598], [1.484, 5.181, 6.807], [7.299, 7.582, 7.395], [1.988, 3.135, 11.601], [7.705, 9.388, 9.12], [0.38, 8.404, 14.194], [5.354, 0.035, 5.776], [4.049, 9.074, 12.117], [2.321, 7.546, 5.74], [4.055, 0.104, 15.399], [4.994, 0.994, 19.771], [3.594, 4.352, 23.832], [6.039, 7.846, 23.879], [7.456, 2.469, 18.111], [6.359, 6.094, 22.067], [7.476, 0.846, 22.347], [7.6, 4.412, 20.229], [3.638, 6.091, 21.871], [9.899, 9.298, 11.911], [2.452, 8.084, 20.204], [8.893, 9.594, 21.87], [7.476, 4.346, 22.353], [8.847, 7.847, 23.828], [3.593, 0.847, 23.822], [2.227, 7.844, 22.349], [6.034, 0.842, 23.872], [4.262, 8.615, 16.56], [8.504, 6.412, 15.697], [8.419, 1.989, 15.599], [8.682, 9.317, 19.632], [10.39, 2.528, 19.133], [8.84, 0.848, 23.824], [0.518, 7.18, 16.67], [3.368, 6.118, 19.546], [10.141, 6.094, 23.456], [0.152, 9.776, 19.506], [2.228, 4.346, 22.353], [4.892, 9.592, 23.451], [6.358, 2.596, 22.065], [1.113, 9.595, 22.069], [8.656, 0.045, 15.917], [7.999, 10.09, 17.864], [6.038, 4.341, 23.883], [2.325, 4.204, 20.24], [8.886, 2.6, 21.871], [4.89, 6.093, 23.459], [2.224, 0.846, 22.351], [3.637, 2.602, 21.872], [1.123, 4.21, 18.53], [7.479, 7.844, 22.352], [8.491, 2.694, 19.699], [1.108, 6.094, 22.062], [3.188, 7.445, 17.785], [1.724, 2.276, 15.659], [7.53, 7.799, 20.248], [3.813, 2.693, 19.692], [8.845, 4.352, 23.829], [3.64, 9.592, 21.866], [1.107, 2.595, 22.062], [2.435, 9.858, 18.052], [4.971, 7.327, 19.718], [2.281, 2.456, 18.334], [4.825, 4.593, 19.701], [1.066, 0.85, 18.586], [9.629, 7.776, 18.504], [10.14, 9.594, 23.458], [6.496, 6.051, 19.553], [0.789, 7.842, 23.879], [0.783, 0.846, 23.88], [4.889, 2.595, 23.458], [7.768, 0.777, 20.137], [0.788, 4.342, 23.879], [9.882, 4.863, 17.764], [3.596, 7.845, 23.821], [3.816, 9.675, 19.706], [10.138, 2.595, 23.456], [1.201, 8.089, 18.502], [8.278, 9.131, 14.473], [6.304, 0.891, 18.137], [6.363, 9.593, 22.059], [8.886, 6.096, 21.87], [10.257, 3.547, 13.895], [0.088, 0.159, 16.841], [5.111, 9.606, 18.108], [9.209, 2.196, 14.085], [2.631, 8.449, 15.298], [1.293, 6.16, 19.119], [2.956, 4.81, 17.652], [5.713, 5.149, 17.254], [4.386, 4.064, 16.946], [7.507, 6.478, 17.879], [6.757, 6.103, 16.066], [2.471, 0.779, 20.219], [5.676, 7.488, 15.835], [7.97, 2.167, 12.822], [1.691, 5.766, 14.432], [8.985, 6.793, 12.571], [4.778, 2.518, 17.688], [1.825, 3.677, 14.158], [6.479, 0.398, 16.007], [9.337, 8.388, 13.332], [9.275, 6.449, 17.318], [1.617, 0.2, 15.098], [4.062, 4.177, 15.163], [1.339, 7.278, 15.129]]}, "structure_after_r2SCAN": {"cell_angstrom": [10.5, 10.5, 29.0], "elements": "Si Si O O Si O O Si O Si Si Si O O O O Si Si O O O O Si O O O O O Si O Si O O O O O Si O Si O Si O O O O O O O O O Si O Si Si Si Si O Si O O O O O Si Si O O O O O O Si O O O O O O Hf O O O O O Hf O O Hf O Hf O O Hf O O O Hf Hf O Hf Hf O O Hf O O O O Hf Hf O Hf Hf Hf O O O O Hf O O O O O O O Hf O Hf Hf O O Hf O O O O Hf Hf Hf O Hf O O O O O Ge O O O O Ge O Ge O O O O O O Ce O Ge Ge Ce O Ge", "tags": "100111101110010111010010101001011010100111000111111010001110000100111010112212212112222221111121121222211212222121211112221111112122212121211122111111111111111111111111", "positions_angstrom": [[5.323, 3.785, 14.065], [10.06, 7.42, 6.216], [2.42, 7.739, 7.354], [3.648, 8.061, 9.657], [8.249, 2.238, 11.263], [0.656, 3.573, 9.285], [6.101, 5.469, 10.246], [6.4, 3.985, 6.762], [5.708, 10.122, 10.546], [2.542, 1.55, 11.714], [5.339, 0.61, 14.707], [7.18, 6.887, 5.91], [9.618, 8.591, 7.268], [4.126, 1.27, 11.669], [2.889, 2.609, 8.278], [0.603, 9.356, 9.432], [0.523, 3.572, 10.877], [7.312, 4.575, 9.596], [6.654, 5.325, 5.82], [0.252, 5.019, 11.514], [2.307, 5.9, 5.559], [6.117, 7.909, 5.179], [4.773, 5.06, 11.115], [0.992, 3.598, 6.752], [4.012, 4.176, 9.977], [8.722, 7.001, 5.35], [10.167, 7.186, 10.152], [6.251, 1.048, 8.326], [8.091, 9.01, 7.632], [4.958, 4.191, 12.506], [3.432, 8.661, 8.204], [1.888, 0.724, 10.519], [2.086, 1.238, 13.212], [0.709, 1.144, 8.2], [7.247, 3.202, 10.44], [4.889, 4.062, 7.332], [9.567, 6.073, 11.126], [2.571, 5.163, 8.033], [4.986, 8.916, 5.804], [1.725, 7.984, 11.469], [1.522, 0.094, 9.084], [9.836, 2.534, 11.176], [0.806, 8.001, 5.312], [0.138, 6.085, 6.977], [6.625, 2.439, 6.181], [5.741, -0.088, 13.278], [7.987, 0.856, 10.522], [6.506, 4.69, 14.648], [10.015, 0.563, 14.114], [8.64, 5.285, 10.091], [3.313, 7.834, 11.212], [2.778, 10.134, 8.197], [0.35, 8.497, 10.75], [1.266, 2.675, 8.087], [3.678, 4.028, 8.398], [6.469, 0.862, 6.701], [3.932, 6.378, 11.571], [4.902, 10.342, 11.915], [5.416, 2.19, 14.305], [7.447, 4.266, 7.962], [7.717, 10.283, 6.645], [4.834, 8.659, 7.41], [3.55, 8.438, 5.117], [6.874, 0.174, 9.6], [1.484, 5.181, 6.807], [7.299, 7.582, 7.395], [1.944, 3.095, 11.581], [7.725, 9.392, 9.118], [0.281, 8.361, 14.078], [5.354, 0.035, 5.776], [3.941, 9.048, 12.073], [2.321, 7.546, 5.74], [3.953, -0.024, 15.289], [4.825, 0.691, 19.616], [3.418, 4.016, 23.647], [5.864, 7.51, 23.695], [7.307, 2.183, 17.967], [6.184, 5.758, 21.883], [7.3, 0.51, 22.163], [7.445, 4.079, 20.045], [3.463, 5.755, 21.687], [9.85, 9.243, 11.78], [2.31, 7.762, 20.023], [8.717, 9.258, 21.686], [7.301, 4.009, 22.169], [8.671, 7.51, 23.644], [3.417, 0.511, 23.638], [2.052, 7.507, 22.165], [5.859, 0.506, 23.688], [4.13, 8.354, 16.436], [8.388, 6.399, 15.489], [8.395, 1.862, 15.585], [8.538, 8.986, 19.446], [10.223, 2.251, 18.916], [8.665, 0.512, 23.639], [0.466, 6.992, 16.438], [3.206, 5.806, 19.398], [9.965, 5.758, 23.272], [-0.003, 9.473, 19.338], [2.052, 4.009, 22.169], [4.717, 9.256, 23.266], [6.182, 2.26, 21.881], [0.937, 9.259, 21.885], [8.565, -0.106, 15.808], [7.895, 9.809, 17.684], [5.863, 4.005, 23.698], [2.162, 3.897, 20.052], [8.711, 2.263, 21.687], [4.714, 5.757, 23.274], [2.049, 0.51, 22.167], [3.462, 2.266, 21.688], [0.991, 3.899, 18.292], [7.304, 7.508, 22.168], [8.345, 2.365, 19.551], [0.933, 5.758, 21.878], [3.062, 7.16, 17.592], [1.553, 2.18, 15.608], [7.382, 7.462, 20.032], [3.668, 2.399, 19.541], [8.669, 4.016, 23.644], [3.465, 9.256, 21.682], [0.932, 2.259, 21.877], [2.314, 9.568, 17.893], [4.825, 6.989, 19.533], [2.155, 2.131, 18.184], [4.663, 4.262, 19.533], [0.93, 0.558, 18.48], [9.517, 7.484, 18.283], [9.964, 9.258, 23.274], [6.353, 5.704, 19.334], [0.614, 7.506, 23.694], [0.608, 0.51, 23.696], [4.714, 2.259, 23.274], [7.591, 0.444, 19.948], [0.612, 4.006, 23.695], [9.927, 4.599, 17.265], [3.421, 7.509, 23.637], [3.68, 9.364, 19.551], [9.963, 2.259, 23.272], [1.075, 7.796, 18.328], [8.165, 9.09, 14.293], [6.168, 0.606, 18.016], [6.188, 9.257, 21.875], [8.711, 5.76, 21.686], [10.198, 3.504, 13.87], [0.013, -0.08, 16.674], [5.008, 9.308, 17.97], [9.165, 2.141, 14.077], [2.557, 8.344, 15.105], [1.141, 5.853, 18.914], [2.8, 4.514, 17.458], [5.535, 5.004, 17.187], [4.295, 3.83, 16.853], [7.518, 6.012, 17.698], [6.69, 5.918, 15.981], [2.305, 0.443, 20.063], [5.584, 7.272, 15.73], [7.907, 2.221, 12.833], [1.696, 5.72, 14.151], [8.924, 6.754, 12.46], [4.659, 2.255, 17.524], [1.757, 3.603, 14.169], [6.4, 0.242, 15.882], [9.251, 8.352, 13.196], [9.249, 6.202, 17.035], [1.54, 0.067, 14.985], [3.998, 4.044, 15.064], [1.272, 7.18, 14.907]]}, "run_times": ["melt and quench of 2 cells with the learned potential PET-MAD, 64 runs (168 atoms): 2,099 to 6,248 s each on 4 vCPUs (AMD EPYC, Intel Xeon).", "r²SCAN relaxation, 127 runs (168 atoms): 336 to 10,335 s each on 16 vCPUs (AMD EPYC, Intel Xeon).", "HSE06 single point, 4 runs (168 atoms): 605 to 1,280 s each on 16 vCPUs (AMD EPYC, Intel Xeon)."]}